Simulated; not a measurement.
{"formula": "Sr2ScAlO5", "space_group": "Ima2", "property": "spin–orbit splittings at the band edges", "method": {"name": "r²SCAN with spin–orbit coupling", "program": "dft", "known_error": "In our tests on 11 semiconductors with no atom heavier than tellurium, r²SCAN's split-off energies were typically 5% under the measured ones (in Carrier and Wei, arXiv:cond-mat/0403409), while its gaps are usually too narrow, and its spin splittings have had only one test against measurement (Sakano et al., arXiv:1205.3005)."}, "notes": ["The bands, and so the gap, were made self-consistent with spin–orbit coupling, with no atom moved.", "Coordinates of k are in the reciprocal axes of the conventional cell.", "The remaining notes are on the crystal's structure and ground state.", "The gap in r²SCAN is typically 20 to 30% too narrow, by our tests."], "values": {"r²SCAN_gap_without_the_coupling_eV": 3.88, "r²SCAN_gap_with_the_coupling_eV": 3.88, "valence_top_at": "zone-boundary point k = (1, 0, 0)", "conduction_bottom_at": "Γ", "valence_spin_splitting_meV": 0, "valence_spin_splitting_coefficient_α_eV_Å": "under 0.05", "conduction_spin_splitting_meV": 0, "conduction_spin_splitting_coefficient_α_eV_Å": "under 0.05"}, "structure": {"cell": {"a": 14.793, "b": 5.899, "c": 5.667}, "sites": [["Sr", "8c", 0.1147, 0.0177, 0], ["Sc", "4a", 0, 0, 0.4964], ["Al", "4b", 0.25, 0.5741, 0.0169], ["O", "4b", 0.25, 0.6981, 0.3066], ["O", "8c", 0.0132, 0.7478, 0.248], ["O", "8c", 0.1475, 0.0692, 0.4848]], "relaxed_in": "r²SCAN", "starting_structure": "a guess, made by putting other elements into another crystal's structure, and relaxing or resizing it with learned potentials"}, "ground_state": {"method": "r²SCAN", "program": "dft", "energy_above_hull_meV_per_atom": 0, "magnetic_order": "none"}, "notes_on_the_results": {"notes": ["Without the coupling, neither edge is a threefold level that lies clear of the other bands, so no split-off energy is given.", "Spins at the valence edge: the band's two branches lie within 1 meV of each other. Near the zone-boundary point k = (1, 0, 0) they have no splitting that is linear in k, or one with a coefficient under 0.05 eV Å. The fit gives about 0.007, which is too small to be resolved here.", "Spins at the conduction edge: the band's two branches lie within 1 meV of each other. Near Γ they have no splitting that is linear in k, or one with a coefficient under 0.05 eV Å. The fit gives about 0.006, which is too small to be resolved here."]}, "run_times": {"this_property": ["r²SCAN+SOC single point with band energies (18 atoms, 32 k-points, with a search for the band edges over many further k-points): 52 s on 16 vCPUs (AMD EPYC)."]}}